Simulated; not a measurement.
{"formula": "CaBi6O4(PO4)4", "space_group": "P-1", "property": "refractive index and optical absorption", "method": {"name": "r²SCAN by independent particles, moved to HSE06's gap, without excitons, local fields, phonons or spin–orbit coupling", "program": "dft", "known_error": "In our tests on 54 crystals with direct gaps over 1.2 eV, it missed the refractive index measured below the gap by 3% on average, while Abbe numbers were about a quarter too high, and absorption near the edge was often only half the measured."}, "notes": ["If p, d or f levels of Bi form a band edge, spin–orbit coupling mixes them, which can brighten a weak or forbidden transition, though not one that parity forbids, and can shrink the spread between polarisations.", "The onsets share the error of HSE06's gap. In our tests on 56 compounds of Tl, Pb or Bi, HSE06 without spin–orbit coupling missed the measured gap by 0.5 eV on average, and was usually too wide.", "Coordinates of k are in the reciprocal axes of the conventional cell.", "The remaining notes are on the crystal's structure and ground state.", "With spin–orbit coupling a gap in r²SCAN is usually too narrow, so it needn't be nearer the real one than the gap without."], "caution": "Some of these results are doubtful; see the notes after them.", "values": {"refractive_index_at_long_wavelengths": 2.02, "electronic_permittivity": 4.06, "refractive_index_at_589_nm": 2.06, "refractive_index_at_589_nm_by_polarisation": {"at 31° from b": 2.03, "at 53° from a": 2.08, "nearly perpendicular to the ab plane": 2.08}, "birefringence_at_long_wavelengths": 0.049, "birefringence_at_589_nm": 0.055, "abbe_number": 32, "onset_of_direct_absorption_at_1_per_μm_eV": 5.01, "onset_above_band_gap_eV": 0.07, "onset_of_direct_absorption_at_10_per_μm_eV": 5.24, "direct_absorption_at_589_nm_per_μm": 0, "efficiency_of_an_ideal_solar_cell_0.5_μm_thick_by_direct_absorption_percent": 0.0}, "structure": {"cell": {"a": 6.913, "b": 7.587, "c": 9.232, "alpha": 107.04, "beta": 93.77, "gamma": 112.47}, "sites": [["Ca", "1a", 0, 0, 0], ["Bi", "2i", 0.1895, 0.6973, 0.6748], ["Bi", "2i", 0.3372, 0.1327, 0.5123], ["Bi", "2i", 0.4315, 0.788, 0.0823], ["P", "2i", 0.0513, 0.2665, 0.7621], ["P", "2i", 0.3391, 0.3893, 0.2522], ["O", "2i", 0.0542, 0.7967, 0.4095], ["O", "2i", 0.1104, 0.8298, 0.146], ["O", "2i", 0.1205, 0.2432, 0.2692], ["O", "2i", 0.1491, 0.5008, 0.834], ["O", "2i", 0.225, 0.1846, 0.7603], ["O", "2i", 0.3192, 0.9079, 0.9015], ["O", "2i", 0.3446, 0.3136, 0.0794], ["O", "2i", 0.3589, 0.6086, 0.3078], ["O", "2i", 0.4472, 0.9713, 0.6349], ["O", "2i", 0.4798, 0.6212, 0.6483]], "relaxed_in": "r²SCAN", "starting_structure": "a measured one from the Crystallography Open Database"}, "ground_state": {"method": "r²SCAN", "program": "dft", "energy_above_hull_meV_per_atom": 0, "magnetic_order": "none"}, "notes_on_the_results": {"notes": ["Every transition is moved up by 0.79 eV, which makes the least direct gap 4.98 eV, as in HSE06. The band gap in HSE06 is 4.94 eV, and without phonons nothing is absorbed between the two.", "The transition across r²SCAN's least direct gap, at a point near k = (−0.23, 0.14, 0.08), is weak: its Kane energy 2|p|²/m is 0.17 eV, as a mean over polarisations. The first transition at that point whose mean Kane energy is 1 eV or more lies 1.11 eV higher.", "Some polarisation reaches 1 per μm at 4.99 eV, and at 5.10 eV all of them do, a spread of 0.11 eV. The first polarisation lies at 22° from b and the last at 49° from a, 75° apart.", "Up to 12 eV, the mean ε₂, smoothed, has a peak of 7.2 at 7.9 eV.", "Spin–orbit coupling, which is left out, narrows the least direct gap by 0.52 eV, and may move the onsets by as much.", "The remaining notes are on the crystal's structure and ground state.", "Without spin–orbit coupling, a wide gap in r²SCAN of an oxide of Bi is typically within about 10% of the measured edge of absorption."]}, "run_times": {"this_property": ["HSE06 single point with band energies (31 atoms, 18 k-points, bands at 6 k-points): 38 s on 16 vCPUs (AMD EPYC).", "r²SCAN single point with independent-particle optics, 2 runs (31 atoms, 48 k-points): 19 s (1 k-point for the optics, 58 empty bands) and 7.8 min (96 empty bands) on 16 vCPUs (AMD EPYC).", "Together these used 2.3 vCPU-hours."]}}